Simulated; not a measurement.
{"formula": "KCaGeBr5", "space_group": "C2/c", "property": "spin–orbit splittings at the band edges", "method": {"name": "r²SCAN with spin–orbit coupling", "program": "dft", "known_error": "In our tests on 11 semiconductors with no atom heavier than tellurium, r²SCAN's split-off energies were typically 5% under the measured ones (in Carrier and Wei, arXiv:cond-mat/0403409), while its gaps are usually too narrow, and its spin splittings have had only one test against measurement (Sakano et al., arXiv:1205.3005)."}, "notes": ["The bands, and so the gap, were made self-consistent with spin–orbit coupling, with no atom moved.", "The crystal has an inversion, which with time reversal keeps every level twofold, so no band's spins are split.", "Coordinates of k are in the reciprocal axes of the conventional cell.", "The remaining notes are on the crystal's structure and ground state.", "The gap of a halide in r²SCAN+rVV10 is typically 25 to 35% too narrow, by our tests."], "values": {"r²SCAN_gap_without_the_coupling_eV": 3.47, "r²SCAN_gap_with_the_coupling_eV": 3.45, "valence_top_at": "near k = (0.37, 0.04, −0.63)", "conduction_bottom_at": "zone-boundary point k = (0.5, 0.5, −0.5)", "valence_spin_splitting_meV": 0, "valence_spin_splitting_coefficient_α_eV_Å": 0, "conduction_spin_splitting_meV": 0, "conduction_spin_splitting_coefficient_α_eV_Å": 0}, "structure": {"cell": {"a": 10.219, "b": 11.268, "c": 10.352, "beta": 114.05}, "sites": [["K", "4e", 0, 0.0852, 0.25], ["Ca", "4c", 0.25, 0.25, 0], ["Ge", "4e", 0, 0.4915, 0.25], ["Br", "4e", 0, 0.7956, 0.25], ["Br", "8f", 0.0201, 0.3352, 0.0806], ["Br", "8f", 0.2072, 0.0148, 0.0846]], "relaxed_in": "r²SCAN+rVV10", "starting_structure": "a calculated one from the Alexandria database"}, "ground_state": {"method": "r²SCAN+rVV10", "program": "dft", "energy_above_hull_meV_per_atom": 57, "magnetic_order": "none"}, "notes_on_the_results": {"notes": ["Without the coupling, neither edge is a threefold level that lies clear of the other bands, so no split-off energy is given."]}, "run_times": {"this_property": ["r²SCAN single point (16 atoms, 18 k-points): 16 s on 4 vCPUs (Intel Xeon).", "r²SCAN single point (16 atoms, 96 k-points): 13 s on 16 vCPUs (Intel Xeon).", "r²SCAN single point with band energies, 3 runs (16 atoms, 18 k-points): from 8 s (bands at 34 k-points) to 14 s (bands at 74 k-points) on 16 vCPUs, summing to 32 s.", "r²SCAN+SOC single point with band energies (16 atoms, 18 k-points, with a search for the band edges over many further k-points): 37 s on 16 vCPUs (Intel Xeon).", "Together these used 23 vCPU-minutes."]}}